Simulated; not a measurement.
{"formula": "NaSbS2", "space_group": "C2/m", "property": "band gap", "method": {"name": "HSE06, without phonons or spin–orbit coupling, but for the values that name the coupling", "program": "dft"}, "notes": ["HSE06's band edges were sought on its k-mesh, at points where the ground state's bands lie at or near their edges, and where its own levels pointed to a narrower gap. So a place that symmetry doesn't fix is usually taken from those bands, and is only rough.", "The change that spin–orbit coupling makes to the gap is from HSE06 made self-consistent with it.", "Coordinates of k are in the reciprocal axes of the conventional cell.", "The remaining notes are on the crystal's structure and ground state.", "A real form can lie above another if it is made at high pressure or temperature. DFT can also misrank two forms, as r²SCAN puts rutile above anatase, and hcp Co above bcc."], "structure": {"cell": {"a": 12.773, "b": 5.571, "c": 5.897, "beta": 116.07}, "sites": [["Na", "4i", 0.1268, 0, 0.374], ["Sb", "4i", 0.3668, 0, 0.084], ["S", "4i", 0.1371, 0, 0.8767], ["S", "4i", 0.3786, 0, 0.6862]], "relaxed_in": "r²SCAN", "starting_structure": "a calculated one from the Materials Project"}, "values": {"band_gap_eV": 0.87, "gap_type": "direct", "valence_top_at": "near k = (0.95, 0.44, −0.51)", "conduction_bottom_at": "near k = (0.95, 0.44, −0.51)", "least_direct_gap_eV": 0.87, "band_gap_with_spin_orbit_eV": 0.85, "least_direct_gap_with_spin_orbit_eV": 0.85}, "measured": ["Measured on NaSbS2 (monoclinic, C2/c): band gap 1.73 eV (powder, 300 K, UV-Vis diffuse reflectance).", "Measured on NaSbS2 (alloy, Fm-3m): smallest direct gap 2.0 eV (film, optical absorption)."], "ground_state": {"method": "r²SCAN", "program": "dft", "energy_above_hull_meV_per_atom": 27, "band_gap_eV": 0.61, "band_gap_with_spin_orbit_eV": 0.59, "magnetic_order": "none"}, "notes_on_the_results": {"notes": ["The remaining notes are on the crystal's structure and ground state.", "The crystal lies 27 meV per atom above another structure of this formula, one from the Materials Project in space group C2/c."], "on_the_method": {"known_error": "In our tests on 27 semiconductors to which it gave under 1 eV, HSE06 missed the measured gap by 0.2 eV on average."}}, "run_times": {"this_property": ["HSE06 single point with band energies, 2 runs (8 atoms): 11 s (3×3×3 k-mesh, bands at 1 k-point) and 17 s (75 k-points, bands at 3 k-points) on 16 vCPUs (AMD EPYC).", "HSE06+SOC single point with band energies (8 atoms, 3×3×3 k-mesh, bands at 1 k-point): 65 s on 16 vCPUs (AMD EPYC).", "Together these used 25 vCPU-minutes."]}}